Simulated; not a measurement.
{"formula": "C10H22O2Sn", "space_group": "P-1", "property": "electric field gradients and quadrupole couplings", "method": {"name": "r²SCAN+rVV10", "program": "dft", "known_error": "In our tests on 74 crystals, 83 quadrupole couplings of various elements lay typically 10% from the measured ones, and within 25% four times in five, though small ones can be far off."}, "notes": ["The gradients are for atoms at rest. Vzz is the tensor's principal value of largest size. A coupling is the size of eQVzz/h, for the isotope's tabulated quadrupole moment Q (Stone, IAEA, INDC(NDS)-0833, 2021). A site's number counts its element's sites in the structure's order.", "Spin–orbit coupling is left out, which can move the gradients at and beside Sn. In our tests it moved some heavy elements' by next to nothing, and Bi's in Bi₂Se₃ by over half.", "Our tests had no ²H. Where water or a CH₃, NH₃ or NH₄ group turns, a measured coupling is an average, and can be far smaller.", "The remaining notes are on the crystal's structure and ground state.", "The gap in r²SCAN+rVV10 is typically 20 to 30% too narrow, by our tests."], "caution": "Some of these results are doubtful; see the notes after them.", "structure": {"cell": {"a": 6.07, "b": 9.339, "c": 10.991, "alpha": 73.75, "beta": 81.71, "gamma": 84.14}, "sites": [["Sn", "2i", 0.2408, 0.105, 0.4725], ["H", "2i", 0.0025, 0.1338, 0.0061], ["H", "2i", -0.0006, 0.9961, 0.8424], ["H", "2i", 0.1457, 0.5966, 1.0056], ["H", "2i", 0.1554, 0.7147, 0.6562], ["H", "2i", 0.1904, 0.5341, 0.8659], ["H", "2i", 0.2025, 0.6037, 0.3109], ["H", "2i", 0.1916, 0.8148, 0.3971], ["H", "2i", 0.194, 0.3581, 0.196], ["H", "2i", 0.1894, 0.1785, 0.72], ["H", "2i", 0.243, 0.3074, 0.0505], ["H", "2i", 0.189, 0.3263, 0.7908], ["H", "2i", 0.2539, 0.9134, 0.8986], ["H", "2i", 0.251, 0.8483, 0.1532], ["H", "2i", 0.2217, 0.3636, 0.6223], ["H", "2i", 0.2809, 0.1711, 0.195], ["H", "2i", 0.3446, 0.8262, 0.6911], ["H", "2i", 0.3804, 0.6511, 0.8923], ["H", "2i", 0.429, 0.5085, 0.392], ["H", "2i", 0.4003, 0.7132, 0.4901], ["H", "2i", 0.4477, 0.5464, 0.2243], ["H", "2i", 0.4637, 0.9627, 0.1564], ["H", "2i", 0.5239, 0.8159, 0.0817], ["C", "2i", 0.0666, 0.7672, 0.8356], ["C", "2i", 0.0808, 0.8933, 0.8961], ["C", "2i", 0.1667, 0.8102, 0.695], ["C", "2i", 0.1767, 0.2696, 0.1513], ["C", "2i", 0.204, 0.6291, 0.9036], ["C", "2i", 0.2649, 0.2831, 0.7104], ["C", "2i", 0.3846, 0.5913, 0.3053], ["C", "2i", 0.3724, 0.8007, 0.4019], ["C", "2i", 0.4274, 0.8486, 0.1628], ["C", "2i", 0.4824, 0.7414, 0.2889], ["O", "2i", 0.0624, 0.941, 0.6181], ["O", "2i", 0.4508, 0.937, 0.4072]], "relaxed_in": "r²SCAN+rVV10", "starting_structure": "a measured one from the Crystallography Open Database"}, "values": {"sites": {"Sn": {"Vzz_1e21_V_per_m2": -26.8, "asymmetry": 0.19}, "H1": {"Vzz_1e21_V_per_m2": 2.8, "asymmetry": 0.03, "isotope": "2H", "quadrupole_coupling_size_MHz": 0.194, "highest_NQR_line_MHz": 0.147}, "H2": {"Vzz_1e21_V_per_m2": 2.87, "asymmetry": 0.02, "isotope": "2H", "quadrupole_coupling_size_MHz": 0.198, "highest_NQR_line_MHz": 0.149}, "H3": {"Vzz_1e21_V_per_m2": 2.81, "asymmetry": 0.02, "isotope": "2H", "quadrupole_coupling_size_MHz": 0.194, "highest_NQR_line_MHz": 0.147}, "H4": {"Vzz_1e21_V_per_m2": 2.57, "asymmetry": 0.07, "isotope": "2H", "quadrupole_coupling_size_MHz": 0.178, "highest_NQR_line_MHz": 0.136}, "H5": {"Vzz_1e21_V_per_m2": 2.81, "asymmetry": 0.02, "isotope": "2H", "quadrupole_coupling_size_MHz": 0.194, "highest_NQR_line_MHz": 0.147}, "H6": {"Vzz_1e21_V_per_m2": 2.78, "asymmetry": 0.03, "isotope": "2H", "quadrupole_coupling_size_MHz": 0.192, "highest_NQR_line_MHz": 0.145}, "H7": {"Vzz_1e21_V_per_m2": 2.63, "asymmetry": 0.08, "isotope": "2H", "quadrupole_coupling_size_MHz": 0.182, "highest_NQR_line_MHz": 0.14}, "H8": {"Vzz_1e21_V_per_m2": 2.77, "asymmetry": 0.02, "isotope": "2H", "quadrupole_coupling_size_MHz": 0.191, "highest_NQR_line_MHz": 0.145}, "H9": {"Vzz_1e21_V_per_m2": 2.78, "asymmetry": 0.0, "isotope": "2H", "quadrupole_coupling_size_MHz": 0.192, "highest_NQR_line_MHz": 0.144}, "H10": {"Vzz_1e21_V_per_m2": 2.8, "asymmetry": 0.02, "isotope": "2H", "quadrupole_coupling_size_MHz": 0.194, "highest_NQR_line_MHz": 0.146}, "H11": {"Vzz_1e21_V_per_m2": 2.8, "asymmetry": 0.02, "isotope": "2H", "quadrupole_coupling_size_MHz": 0.193, "highest_NQR_line_MHz": 0.146}, "H12": {"Vzz_1e21_V_per_m2": 2.83, "asymmetry": 0.03, "isotope": "2H", "quadrupole_coupling_size_MHz": 0.195, "highest_NQR_line_MHz": 0.148}, "H13": {"Vzz_1e21_V_per_m2": 2.84, "asymmetry": 0.02, "isotope": "2H", "quadrupole_coupling_size_MHz": 0.196, "highest_NQR_line_MHz": 0.148}, "H14": {"Vzz_1e21_V_per_m2": 2.77, "asymmetry": 0.03, "isotope": "2H", "quadrupole_coupling_size_MHz": 0.191, "highest_NQR_line_MHz": 0.145}, "H15": {"Vzz_1e21_V_per_m2": 2.76, "asymmetry": 0.0, "isotope": "2H", "quadrupole_coupling_size_MHz": 0.191, "highest_NQR_line_MHz": 0.143}, "H16": {"Vzz_1e21_V_per_m2": 2.64, "asymmetry": 0.08, "isotope": "2H", "quadrupole_coupling_size_MHz": 0.182, "highest_NQR_line_MHz": 0.14}, "H17": {"Vzz_1e21_V_per_m2": 2.78, "asymmetry": 0.02, "isotope": "2H", "quadrupole_coupling_size_MHz": 0.192, "highest_NQR_line_MHz": 0.145}, "H18": {"Vzz_1e21_V_per_m2": 2.8, "asymmetry": 0.02, "isotope": "2H", "quadrupole_coupling_size_MHz": 0.193, "highest_NQR_line_MHz": 0.146}, "H19": {"Vzz_1e21_V_per_m2": 2.59, "asymmetry": 0.07, "isotope": "2H", "quadrupole_coupling_size_MHz": 0.179, "highest_NQR_line_MHz": 0.137}, "H20": {"Vzz_1e21_V_per_m2": 2.8, "asymmetry": 0.03, "isotope": "2H", "quadrupole_coupling_size_MHz": 0.194, "highest_NQR_line_MHz": 0.147}, "H21": {"Vzz_1e21_V_per_m2": 2.85, "asymmetry": 0.01, "isotope": "2H", "quadrupole_coupling_size_MHz": 0.197, "highest_NQR_line_MHz": 0.148}, "H22": {"Vzz_1e21_V_per_m2": 2.81, "asymmetry": 0.03, "isotope": "2H", "quadrupole_coupling_size_MHz": 0.194, "highest_NQR_line_MHz": 0.147}, "C1": {"Vzz_1e21_V_per_m2": -0.197, "asymmetry": 0.98}, "C2": {"Vzz_1e21_V_per_m2": 0.39, "asymmetry": 0.76}, "C3": {"Vzz_1e21_V_per_m2": 3.55, "asymmetry": 0.11}, "C4": {"Vzz_1e21_V_per_m2": 0.27, "asymmetry": 0.12}, "C5": {"Vzz_1e21_V_per_m2": 0.34, "asymmetry": 0.54}, "C6": {"Vzz_1e21_V_per_m2": 0.35, "asymmetry": 0.55}, "C7": {"Vzz_1e21_V_per_m2": 0.39, "asymmetry": 0.08}, "C8": {"Vzz_1e21_V_per_m2": 3.48, "asymmetry": 0.12}, "C9": {"Vzz_1e21_V_per_m2": 0.42, "asymmetry": 0.36}, "C10": {"Vzz_1e21_V_per_m2": 0.139, "asymmetry": 0.99}, "O1": {"Vzz_1e21_V_per_m2": 14.3, "asymmetry": 0.56, "Vzz_axis": "towards a neighbouring C", "isotope": "17O", "quadrupole_coupling_size_MHz": 8.85, "highest_NQR_line_MHz": 2.52}, "O2": {"Vzz_1e21_V_per_m2": 14.4, "asymmetry": 0.51, "Vzz_axis": "towards a neighbouring C", "isotope": "17O", "quadrupole_coupling_size_MHz": 8.92, "highest_NQR_line_MHz": 2.56}}}, "ground_state": {"method": "r²SCAN+rVV10", "program": "dft", "energy_above_hull_meV_per_atom": 85, "magnetic_order": "none"}, "notes_on_the_results": {"notes": ["By Löwdin's projections, O1's p orbital along the axis of Vzz holds 1.37 electrons, and the two across it 1.77 each on average; O2's p orbital along the axis of Vzz holds 1.37 electrons, and the two across it 1.77 each on average. These counts move charge from anions to cations, so they compare only between sites with like neighbours, and to about 0.03 electron. In our tests such counts followed large changes of a gradient, but not always those of about 10%.", "Where the asymmetry is near 1, Vzz's sign and axis say little.", "The remaining notes are on the crystal's structure and ground state.", "Its volume ends 5% smaller than in the measured structure from which it began. The calculation leaves out thermal and zero-point expansion."]}, "run_times": {"this_property": ["r²SCAN+rVV10 single point with electric field gradients (70 atoms, 72 k-points): 22 s on 16 vCPUs (AMD EPYC).", "r²SCAN+rVV10 single point (70 atoms, 72 k-points): 33 s on 16 vCPUs (AMD EPYC).", "Together these used 15 vCPU-minutes."]}}